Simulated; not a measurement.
{"formula": "Cs2SnTe4", "space_group": "Pnma", "property": "band gap under pressure", "method": {"name": "r²SCAN+rVV10, from cells of slightly less and more volume with the shape and atoms relaxed, at 0 K", "program": "dft", "known_error": "In our tests of r²SCAN on nine mostly stiff crystals without moments, the gap's dE/d ln V was on average 1.0 eV from the measured one and its dE/dP 7 meV per GPa, though a soft crystal's error per GPa can be many times that."}, "notes": ["The slopes leave out spin–orbit coupling, which can change them.", "The remaining notes are on the crystal's structure and ground state.", "Without spin–orbit coupling, a narrow gap in r²SCAN+rVV10 of a compound of Sb, Te, Hg or Tl can be too wide as well as too narrow."], "caution": "Some of these results are doubtful; see the notes after them.", "structure": {"cell": {"a": 12.581, "b": 11.889, "c": 7.771}, "sites": [["Cs", "8d", 0.1434, 0.055, 0.1028], ["Sn", "4c", 0.4372, 0.25, 0.9989], ["Te", "4c", 0.2747, 0.25, 0.7596], ["Te", "4c", 0.3777, 0.25, 0.3372], ["Te", "8d", 0.0732, 0.0695, 0.5897]], "relaxed_in": "r²SCAN+rVV10", "starting_structure": "a calculated one from the Materials Project"}, "values": {"gap_slope_with_pressure_meV_per_GPa": -56.0, "gap_slope_with_log_volume_eV": 0.91, "least_direct_gap_slope_with_log_volume_eV": 0.56, "hydrostatic_bulk_modulus_GPa": 16.3}, "ground_state": {"method": "r²SCAN+rVV10", "program": "dft", "energy_above_hull_meV_per_atom": 0, "band_gap_eV": 0.86, "band_gap_with_spin_orbit_eV": 0.8, "magnetic_order": "none"}, "notes_on_the_results": {"notes": ["With 2% less and more volume (steps of 0.02 in ln V), and the shape and atoms relaxed, the pressure changes by +0.35 and −0.31 GPa, which is a bulk modulus of 16.3 GPa. Each 1% of volume changes a by 0.42%, b by 0.25% and c by 0.33%.", "The r²SCAN+rVV10 gap changes by −16 meV when squeezed and by +20 meV when stretched, so dE/d ln V is 0.91 eV and dE/dP is −56.0 meV per GPa.", "The least direct gap changes by −9 meV when squeezed and by +13 meV when stretched, so its dE/d ln V is 0.56 eV and its dE/dP is −34.3 meV per GPa.", "A slope of under 1 eV in the volume is within the method's error, so even its sign is unsure."]}, "run_times": {"this_property": ["r²SCAN+rVV10 relaxation in a fixed cell, 6 runs (28 atoms, 54 k-points): from 27 s (1 step) to 2.4 min (7 steps) on 16 vCPUs (Intel Xeon), summing to 8.0 min.", "r²SCAN+rVV10 single point with band energies, 3 runs (28 atoms, 24 k-points): from 21 s (bands at 10 k-points) to 28 s (bands at 11 k-points) on 16 vCPUs (Intel Xeon), summing to 73 s.", "Together these used 2.5 vCPU-hours."]}}